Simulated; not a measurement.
{"formula": "YBiIrO6", "space_group": "P-31c", "property": "orbital make-up of the electronic states", "method": {"name": "r²SCAN, with Löwdin's projections of the states", "program": "our DFT code", "known_error": "In our tests on 61 crystals, our DFT code and VASP agreed within 0.05 eV on a centre and 1 point on a share nine times in ten, but another choice of orbitals often changes a share by 10 to 60% of itself, and typically moves a centre by 0.1 eV, or by 0.3 for an early metal's d and 0.7 for a metal's p."}, "notes": ["Our DFT code projects the states on free atoms' orbitals, made orthogonal by Löwdin's method, and our own script averages over energy, so counts and shares are approximate.", "A shell's centre is the mean energy of the middle 80% of its filled states, over all its element's atoms, and its marks are the means around their 10% and 90% points. Its count includes its share of the bonds, so a formally empty shell has one too.", "What a shell has below the lowest energy that is counted, as in the 2s bands of N, O and F, is left out, so its count can be short.", "Energies are from the valence-band top, and states are counted down to −12 eV, or −17 for Bi 6s. A shell may have gaps between its marks, so its centre is a mean and needn't be a level. Weight in a distant band can pull a mark far out, and the centre too.", "The shares of the highest filled and the lowest empty state are means over any states that are degenerate with them. Those within 0.3 eV can differ, since a flatter band nearby can outweigh that state.", "The rest of the states lies in shells that aren't named, such as most elements' outer s, or in no orbital, as between the atoms. Most metals' empty p shells aren't projected on, so their neighbours' counts and shares take in part of that weight.", "The d shell of Y is wide enough to take in part of the neighbours' states, so its weight in the filled states can be too high.", "These states are calculated without spin–orbit coupling, which would split Bi 6p and Ir 5d, and could mix or swap the make-up of the band edges.", "The remaining notes are on the crystal's structure and ground state.", "The ground state's two gaps alone don't show whether spin–orbit coupling has inverted the bands.", "With spin–orbit coupling a gap in r²SCAN is usually too narrow, unless the bands are inverted, so it needn't be nearer the real one than the gap without.", "The magnetic orders were compared without spin–orbit coupling, which is strong on Ir, and can change which is lowest.", "r²SCAN can choose the wrong magnetic order, or give one to a crystal that really has none."], "caution": "The crystal's structure or ground state is in some doubt; see the notes after the results.", "values": {"filled_shells": {"Y 4d": {"electrons_per_atom": 1.1, "centre_eV": -3.75, "lower_mark_eV": -6.5, "upper_mark_eV": -1.5}, "Bi 6s": {"electrons_per_atom": 1.8, "centre_eV": -8.77, "lower_mark_eV": -10.4, "upper_mark_eV": -1.3}, "Bi 6p": {"electrons_per_atom": 1.2, "centre_eV": -4.53, "lower_mark_eV": -6.8, "upper_mark_eV": -2.0}, "Ir 5d": {"electrons_per_atom": 6.1, "centre_eV": -5.17, "lower_mark_eV": -6.8, "upper_mark_eV": -0.7}, "O 2p": {"electrons_per_atom": 4.9, "centre_eV": -3.24, "lower_mark_eV": -6.3, "upper_mark_eV": -1.2}}, "shares_within_0.3_eV_of_the_valence_band_top_percent": {"O 2p": 64, "Ir 5d": 24, "Bi 6s": 7, "Y 4d": 1, "Bi 6p": 1, "the rest": 3}, "shares_within_0.3_eV_of_the_conduction_band_bottom_percent": {"Ir 5d": 47, "O 2p": 43, "Bi 6p": 4, "Y 4d": 2, "Bi 6s": 1, "the rest": 3}, "shares_of_the_highest_filled_state_percent": {"O 2p": 79, "Bi 6s": 19, "the rest": 2}, "shares_of_the_lowest_empty_state_percent": {"Ir 5d": 49, "O 2p": 38, "Bi 6p": 6, "Y 4d": 3, "Bi 6s": 1, "the rest": 4}}, "structure": {"cell": {"a": 5.529, "c": 9.447}, "sites": [["Y", "2c", "1/3", "2/3", 0.25], ["Bi", "2b", 0, 0, 0], ["Ir", "2d", "2/3", "1/3", 0.25], ["O", "12i", 0.0413, 0.3787, 0.6346]], "relaxed_in": "r²SCAN", "starting_structure": "a calculated one from the Alexandria database"}, "ground_state": {"method": "r²SCAN", "program": "our DFT code", "energy_above_hull_meV_per_atom": 85, "magnetic_order": "antiferromagnetic"}, "notes_on_the_results": {"notes": ["The remaining notes are on the crystal's structure and ground state.", "Without a U, the gap in r²SCAN of a compound with moments on an open d shell can be several times too narrow."]}, "run_times": {"this_property": ["Our DFT code, r²SCAN single point with density of states (18 atoms, 108 k-points, 864-point k-mesh for the density of states, spin-polarised): 63 s on 16 vCPUs (AMD EPYC)."]}}